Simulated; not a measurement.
{"formula": "Lu2ZnO4", "space_group": "C2/m", "property": "lattice thermal conductivity", "of": {"temperature_K": 600}, "method": {"name": "the phonons' Boltzmann equation with three-phonon, four-phonon and isotope scattering, and wave-like tunnelling between branches, on forces from r²SCAN", "program": "The DFT code, phono3py 4.13 and FourPhonon 1.3, with our own scripts for the force constants", "known_error": "In our tests near 300 K, some in PBEsol, crystals that were too anharmonic for this method or had imaginary modes came out at 0.3 to 4 times the measured value."}, "notes": ["The crystal is taken as perfectly ordered, and any mixing of its elements on one kind of site, as in a solid solution, would usually lower the conductivity, and greatly if their masses differ widely.", "An element's sites are numbered in the order in which the structure lists them.", "Wavevectors q are in the reciprocal axes of the conventional cell.", "The remaining notes are on the crystal's structure and ground state.", "The gap in r²SCAN is typically 20 to 30% too narrow, by our tests."], "caution": "Some of these results are doubtful; see the notes after them.", "values": {"conductivity_W_per_m_K": null}, "structure": {"cell": {"a": 13.191, "b": 3.449, "c": 9.628, "beta": 121.97}, "sites": [["Lu", "4i", 0.1124, 0, 0.4523], ["Lu", "4i", 0.3426, 0, 0.1866], ["Zn", "4i", 0.3508, 0, 0.7909], ["O", "4i", 0.0823, 0, 0.654], ["O", "4i", 0.2536, 0, 0.3692], ["O", "4i", 0.3001, 0, 0.9357], ["O", "4i", 0.4573, 0, 0.721]], "relaxed_in": "r²SCAN", "starting_structure": "a guess, made by putting other elements into a structure that a learned potential had relaxed, and scaling its cell"}, "ground_state": {"method": "r²SCAN", "program": "dft", "energy_above_hull_meV_per_atom": 79, "magnetic_order": "none"}, "notes_on_the_results": {"notes": ["The conductivity isn't settled, since at 600 K the calculated widths of its phonons are on average 9.4% of their frequencies, and we trust this perturbation theory only up to 8%. Without four-phonon scattering, whose calculated rates are unsure once they are so high, the mean width would be 5.6%. The fitted force constants give no imaginary phonon.", "The solution itself came to 1.77 W/(m K), as a mean over directions. That and the figures below may be far off, and count as no values. In our tests, crystals that were too anharmonic mostly came out at 0.4 to 0.9 times their measured conductivities, but CuI at 4 times. The force constants were fitted to the forces in 100 randomly displaced supercells, with Born charges found by perturbation theory with r²SCAN.", "By direction, the solution came to 1.97 W/(m K) along a, 1.56 along b and 1.96 along c, and its principal values are 1.56, 1.69 and 2.05. The lowest lies along b.", "The heat capacity is 2.94 MJ/(m³ K). In displacements as large as classical thermal motion's, the cubic forces are 21% of the harmonic ones. The strongest bonds set that figure, which says little of a loosely held atom. Over all the modes, most of which carry little heat, the phonons' widths are on average 9.4% of their frequencies, and would be 5.6% without four-phonon scattering. Four-phonon collisions make 29% of the scattering of those that carry the heat.", "Half of the heat is carried by phonons below 42 cm⁻¹, and nine tenths below 290, in a spectrum that reaches 746. Half is carried by free paths of over 15 nm, in modes that hold 0.30% of the heat capacity. Half is carried by phonons that are faster than 2.7 km/s, and half by those that live longer than 5.6 ps. These medians follow whichever modes still carry the heat, so more scattering can raise them.", "By frequency, in steps of 50 cm⁻¹ from zero, the shares of the heat are 59, 14, 11, 4, 1, 1, 2, 1 and 1%, with 5% above 450. By branch, counted from the lowest at each wavevector, the first 6 carry 16, 45, 7, 3, 2 and 1%, and the other 36 together 26%.", "These are the 8 modes with the largest shares of the heat on this mesh of 450 wavevectors, each with its number of equivalent wavevectors, its frequency, speed and lifetime, and their joint share: branch 2 at q = (0, 0, 1/5), ×2, 25 cm⁻¹, 3.0 km/s, 54 ps, 7.9%; branch 2 at q = (0, 1/15, 0), ×2, 20 cm⁻¹, 3.1 km/s, 53 ps, 6.0%; branch 2 at q = (1/3, 0, −1/5), ×2, 28 cm⁻¹, 3.0 km/s, 34 ps, 5.2%; branch 2 at q = (1/3, 0, 0), ×2, 32 cm⁻¹, 3.1 km/s, 34 ps, 5.2%; branch 2 at q = (1/3, 1/15, 0), ×4, 36 cm⁻¹, 3.1 km/s, 20 ps, 5.1%; branch 2 at q = (0, 1/15, 1/5), ×4, 32 cm⁻¹, 2.9 km/s, 18 ps, 3.9%; branch 1 at q = (1/3, 0, −1/5), ×2, 23 cm⁻¹, 2.4 km/s, 28 ps, 2.8%; branch 3 at q = (0, 1/15, 0), ×2, 32 cm⁻¹, 4.8 km/s, 8.0 ps, 2.1%. The modes nearest Γ also stand for the longer waves that the mesh misses, so their shares, and those of the lowest frequencies, depend on the mesh. The four-phonon rates are sampled at random, so the lifetime and share of a mode that is scattered mostly that way can be far off.", "It would be 46% higher without four-phonon scattering, the same with one isotope of each element, and the same by relaxation times, which treat every collision as resisting the flow. Tunnelling between modes gives 32% of it, or 0.56 W/(m K), which is left out of the shares of the heat above. Our own correction for the longest sound waves, which phono3py's mesh samples poorly, gives 13% of the conductivity. In grains of 100 nm, whose walls scatter every phonon, it is 1.45 W/(m K), or 82% as much. Of the heat in those grains, tunnelling aside, half is carried below 55 cm⁻¹ and nine tenths below 355, and the lowest three branches carry 57%. With the bulk crystal's tunnelling, the conductivity within such a grain is 1.60 W/(m K) along a, 1.33 along b and 1.57 along c. Tunnelling isn't calculated again for the mean values without four-phonon scattering, with one isotope of each element and in grains, but is held at 0.56 W/(m K).", "By the fitted force constants, the lowest optical mode at Γ is 58 cm⁻¹, moving the atoms mostly along b, with 50% of its kinetic energy on Zn and 46% on Lu (27% on Lu1 and 18% on Lu2); and the lowest mode of the waves that double the cell, at q = (0, 0, 1/2), is 40 cm⁻¹, moving the atoms mostly along b, with 76% of its kinetic energy on Lu (51% on Lu1 and 25% on Lu2), 13% on Zn and 11% on O. Under 40 cm⁻¹ the fit can be off by tens of cm⁻¹, and can hide a weak instability.", "At 600 K its phonons are strongly damped. Heat then also shifts their frequencies, which is left out, and can change the value by a third or more.", "A separate calculation of its harmonic spectrum, by frozen waves, found no imaginary mode at its own wavevectors.", "The remaining notes are on the crystal's structure and ground state.", "The crystal's relaxation moved far from the starting structure."]}, "run_times": {"this_property": ["Drawing of randomly displaced supercells: 2 s on 4 vCPUs (Intel Xeon).", "r²SCAN single point, 76 runs: from 11 s (70 atoms, 4 k-points) to 32 s (70 atoms, 8 k-points) on 16 vCPUs (AMD EPYC), summing to 21 min.", "r²SCAN single point, 28 runs: from 21 s to 32 s (both of those: 42 atoms, 2×2×2 k-mesh) on 4 vCPUs (AMD EPYC), summing to 12 min.", "r²SCAN DFPT permittivity and Born charges with their ground state (14 atoms, 54 k-points, further k-points of its own for the field's response): 22 s on 16 vCPUs (AMD EPYC).", "phono3py and FourPhonon, phonon Boltzmann transport with three-phonon scattering and randomly sampled four-phonon processes, after a fit of force constants to given forces (14 atoms, 450 three-phonon q-points): 4.1 min on 16 vCPUs (Intel Xeon).", "Together these used 7.6 vCPU-hours."]}}